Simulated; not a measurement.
{"formula": "CaSiO3", "space_group": "C2/c", "property": "phonon spectrum", "method": {"name": "harmonic phonons by finite displacements in r²SCAN", "program": "The DFT code for the forces and phonopy 4.13 for the interpolation, with our own scripts for the force constants and sums", "known_error": "In our tests of r²SCAN on insulators without moments, the highest optical frequency at Γ, without any longitudinal shift, was typically 1.3% from the measured one (91 crystals) and the entropy at 298 K 1.2% (62), with nine in ten within about 6 and 4%, but one soft polar mode was 30% too low."}, "notes": ["The force constants are from frozen waves at 6 distinct wavevectors, on a superlattice that is at least 13 Å across.", "The LO–TO splitting is from Born charges and ε∞ found by perturbation theory with r²SCAN.", "The sums over the modes are given whether or not the crystal survives to each temperature, and leave out anharmonicity and thermal expansion.", "An instability between the calculated wavevectors could be missed, as could a weak one to a uniform strain.", "The Debye temperature is that of a Debye spectrum with the same mean frequency, and can lie far from the usual one, which rests on the sound waves.", "The dispersion's lines are in the reciprocal axes of the conventional cell, and run from Γ up to the wave that doubles the primitive cell. A point with * is interpolated, which is least sure for the lowest branches, and can make a real mode imaginary. At ζ = 0 the longitudinal modes have their shift for that direction.", "Wavevectors q are in the reciprocal axes of the conventional cell.", "The remaining notes are on the crystal's structure and ground state.", "A real form can lie above another if it is made at high pressure or temperature. DFT can also misrank two forms, as r²SCAN puts rutile above anatase, and hcp Co above bcc.", "The gap in r²SCAN is typically 20 to 30% too narrow, by our tests."], "caution": "The crystal's structure or ground state is in some doubt; see the notes after the results.", "values": {"has_imaginary_modes": false, "highest_frequency_cm-1": 1172, "optical_frequencies_at_gamma_cm-1": [77, 90, 92, 114, 121, 123, 132, 142, 143, 143, 150, 154, 160, 165, 176, 181, 183, 185, 186, 186, 196, 199, 207, 211, 213, 217, 221, 222, 231, 238, 247, 264, 286, 295, 298, 307, 308, 311, 323, 326, 326, 328, 335, 343, 348, 359, 359, 369, 370, 412, 416, 417, 417, 465, 466, 499, 502, 511, 514, 547, 548, 555, 564, 577, 577, 712, 712, 712, 712, 921, 926, 926, 929, 932, 938, 985, 986, 986, 987, 990, 993, 1062, 1072, 1076, 1083, 1088, 1172], "frequencies_at_zone_boundary_cm-1": {"q = (1/2, 1/2, 1/2)": [65, 83, 84, 99, 108, 108, 109, 122, 123, 127, 130, 133, 134, 144, 144, 159, 163, 166, 169, 176, 181, 191, 195, 196, 202, 212, 215, 217, 220, 223, 223, 231, 243, 247, 251, 259, 268, 282, 286, 297, 304, 318, 335, 335, 340, 358, 363, 367, 373, 375, 381, 382, 426, 428, 439, 443, 454, 454, 493, 498, 502, 504, 535, 536, 568, 575, 585, 585, 714, 717, 720, 722, 921, 925, 926, 927, 930, 941, 985, 988, 993, 1002, 1009, 1014, 1077, 1081, 1084, 1087, 1115, 1119], "q = (0, 0, 1/2)": [75, 75, 79, 79, 87, 87, 109, 109, 125, 125, 130, 130, 148, 148, 161, 161, 165, 165, 176, 176, 181, 181, 184, 184, 198, 198, 215, 215, 218, 218, 235, 235, 240, 240, 301, 301, 306, 306, 315, 315, 320, 320, 332, 332, 334, 334, 352, 352, 364, 364, 364, 364, 414, 414, 417, 417, 466, 466, 495, 495, 517, 517, 547, 547, 565, 565, 577, 577, 712, 712, 712, 712, 923, 923, 927, 927, 936, 936, 985, 985, 987, 987, 992, 992, 1073, 1073, 1085, 1085, 1171, 1171], "q = (1, 0, 0)": [76, 81, 82, 86, 96, 104, 113, 116, 124, 130, 132, 134, 148, 148, 149, 162, 168, 171, 172, 178, 182, 185, 191, 193, 202, 209, 212, 213, 217, 227, 228, 231, 242, 242, 254, 258, 273, 280, 285, 292, 298, 318, 337, 337, 342, 344, 365, 368, 375, 376, 382, 392, 426, 432, 439, 442, 453, 453, 494, 497, 500, 505, 534, 540, 563, 575, 584, 585, 713, 718, 722, 722, 914, 926, 926, 930, 930, 947, 983, 984, 997, 1002, 1008, 1014, 1075, 1077, 1087, 1100, 1107, 1118], "q = (1, 0, 1/2)": [81, 81, 85, 85, 103, 103, 116, 116, 124, 124, 137, 137, 145, 145, 156, 156, 173, 173, 177, 177, 182, 182, 195, 195, 201, 201, 207, 207, 224, 224, 227, 227, 246, 246, 253, 253, 282, 282, 283, 283, 306, 306, 336, 336, 346, 346, 368, 368, 377, 377, 383, 383, 428, 428, 441, 441, 455, 455, 492, 492, 506, 506, 536, 536, 571, 571, 585, 585, 718, 718, 721, 721, 918, 918, 926, 926, 947, 947, 984, 984, 1000, 1000, 1014, 1014, 1071, 1071, 1082, 1082, 1120, 1120], "q = (1/2, 1/2, 0)": [82, 88, 90, 92, 94, 103, 109, 116, 126, 131, 133, 136, 139, 144, 154, 159, 161, 163, 179, 183, 184, 191, 191, 192, 203, 205, 212, 213, 219, 220, 226, 229, 233, 241, 255, 263, 275, 284, 289, 290, 301, 314, 334, 336, 342, 348, 352, 366, 379, 382, 384, 395, 424, 433, 441, 442, 454, 455, 494, 494, 502, 504, 534, 540, 557, 579, 585, 585, 710, 720, 720, 724, 915, 921, 926, 926, 940, 946, 986, 988, 998, 999, 1004, 1026, 1072, 1074, 1081, 1090, 1105, 1128]}, "dispersion_cm-1": {"(ζ, 0, 0)": {"ζ = 0": [0, 0, 0, 77, 90, 92, 114, 121, 123, 132, 143, 143, 146, 150, 158, 160, 176, 181, 181, 185, 185, 186, 186, 196, 199, 207, 211, 213, 217, 222, 222, 238, 247, 257, 274, 286, 295, 298, 308, 311, 323, 324, 326, 328, 329, 335, 343, 348, 359, 359, 369, 370, 416, 417, 417, 461, 466, 467, 499, 502, 511, 514, 547, 548, 556, 564, 577, 577, 712, 712, 712, 737, 926, 926, 929, 932, 938, 942, 985, 986, 987, 990, 993, 1014, 1071, 1076, 1083, 1085, 1103, 1172], "ζ = 1/2*": [60, 65, 76, 78, 98, 103, 104, 117, 121, 125, 137, 138, 145, 153, 155, 162, 169, 170, 172, 178, 182, 187, 191, 194, 195, 203, 209, 210, 222, 233, 235, 243, 247, 247, 258, 263, 284, 289, 299, 300, 301, 320, 328, 334, 336, 339, 361, 363, 369, 369, 377, 377, 420, 422, 439, 452, 457, 462, 494, 502, 507, 510, 538, 544, 559, 570, 579, 580, 712, 714, 717, 731, 919, 926, 926, 931, 935, 944, 984, 985, 992, 994, 1003, 1015, 1073, 1076, 1086, 1089, 1101, 1152], "ζ = 1": [76, 81, 82, 86, 96, 104, 113, 116, 124, 130, 132, 134, 148, 148, 149, 162, 168, 171, 172, 178, 182, 185, 191, 193, 202, 209, 212, 213, 217, 227, 228, 231, 242, 242, 254, 258, 273, 280, 285, 292, 298, 318, 337, 337, 342, 344, 365, 368, 375, 376, 382, 392, 426, 432, 439, 442, 453, 453, 494, 497, 500, 505, 534, 540, 563, 575, 584, 585, 713, 718, 722, 722, 914, 926, 926, 930, 930, 947, 983, 984, 997, 1002, 1008, 1014, 1075, 1077, 1087, 1100, 1107, 1118]}, "(0, ζ, 0)": {"ζ = 0": [0, 0, 0, 77, 92, 94, 121, 123, 124, 132, 142, 143, 150, 152, 154, 165, 165, 176, 181, 183, 186, 186, 186, 196, 199, 207, 213, 217, 221, 221, 222, 231, 247, 264, 264, 286, 295, 301, 307, 311, 321, 323, 326, 327, 328, 335, 343, 348, 359, 359, 369, 370, 412, 417, 417, 465, 466, 473, 499, 502, 511, 514, 547, 548, 555, 564, 577, 577, 712, 712, 712, 741, 921, 926, 927, 929, 932, 964, 985, 985, 986, 990, 991, 1046, 1062, 1072, 1076, 1083, 1088, 1172], "ζ = 1/2*": [66, 80, 97, 97, 104, 111, 115, 116, 127, 128, 133, 138, 138, 147, 150, 154, 156, 171, 172, 176, 185, 187, 190, 196, 199, 203, 209, 211, 219, 222, 229, 232, 234, 251, 254, 268, 270, 288, 290, 295, 296, 306, 335, 340, 340, 351, 352, 370, 372, 377, 384, 399, 427, 430, 443, 444, 447, 453, 495, 496, 502, 503, 534, 541, 555, 580, 585, 586, 713, 715, 720, 727, 918, 922, 926, 927, 931, 952, 989, 992, 996, 997, 1003, 1026, 1064, 1078, 1090, 1091, 1091, 1132], "ζ = 1": [76, 81, 82, 86, 96, 104, 113, 116, 124, 130, 132, 134, 148, 148, 149, 162, 168, 171, 172, 178, 182, 185, 191, 193, 202, 209, 212, 213, 217, 227, 228, 231, 242, 242, 254, 258, 273, 280, 285, 292, 298, 318, 337, 337, 342, 344, 365, 368, 375, 376, 382, 392, 426, 432, 439, 442, 453, 453, 494, 497, 500, 505, 534, 540, 563, 575, 584, 585, 713, 718, 722, 722, 914, 926, 926, 930, 930, 947, 983, 984, 997, 1002, 1008, 1014, 1075, 1077, 1087, 1100, 1107, 1118]}, "(0, 0, ζ)": {"ζ = 0": [0, 0, 0, 77, 90, 92, 114, 121, 123, 132, 142, 143, 143, 150, 155, 160, 165, 176, 181, 185, 185, 186, 186, 196, 202, 207, 211, 213, 217, 221, 222, 238, 242, 247, 286, 295, 298, 307, 308, 311, 323, 326, 326, 328, 335, 343, 348, 358, 359, 361, 369, 370, 412, 416, 417, 417, 465, 466, 499, 502, 511, 514, 547, 548, 564, 567, 577, 577, 712, 712, 712, 712, 921, 926, 927, 929, 932, 938, 985, 986, 986, 987, 990, 993, 1071, 1076, 1083, 1086, 1171, 1172], "ζ = 1/4*": [41, 42, 64, 80, 82, 97, 112, 115, 120, 121, 134, 136, 156, 157, 159, 161, 163, 173, 175, 181, 181, 185, 187, 188, 195, 204, 209, 214, 219, 220, 228, 237, 239, 243, 295, 301, 306, 307, 308, 311, 320, 321, 327, 331, 334, 339, 353, 357, 358, 361, 367, 368, 413, 415, 417, 417, 466, 466, 494, 503, 511, 518, 547, 548, 564, 566, 577, 577, 712, 712, 712, 712, 922, 925, 927, 927, 933, 938, 985, 986, 987, 987, 990, 993, 1072, 1075, 1084, 1085, 1171, 1171], "ζ = 1/2": [75, 75, 79, 79, 87, 87, 109, 109, 125, 125, 130, 130, 148, 148, 161, 161, 165, 165, 176, 176, 181, 181, 184, 184, 198, 198, 215, 215, 218, 218, 235, 235, 240, 240, 301, 301, 306, 306, 315, 315, 320, 320, 332, 332, 334, 334, 352, 352, 364, 364, 364, 364, 414, 414, 417, 417, 466, 466, 495, 495, 517, 517, 547, 547, 565, 565, 577, 577, 712, 712, 712, 712, 923, 923, 927, 927, 936, 936, 985, 985, 987, 987, 992, 992, 1073, 1073, 1085, 1085, 1171, 1171]}}, "density_of_states": {"bin_width_cm-1": 100, "percent_of_modes": [6, 22, 17, 14, 9, 9, 0, 4, 0, 11, 7, 2]}, "mean_frequency_cm-1": 449, "mean_frequency_by_element_cm-1": {"Ca": 201, "Si": 595, "O": 483}, "debye_temperature_of_the_mean_frequency_K": 862, "widest_gap_cm-1": 173, "branch_groups": [{"branches": 58, "range_cm-1": [0, 473], "kinetic_energy_percent": {"O": 56, "Ca": 30, "Si": 13}}, {"branches": 4, "range_cm-1": [488, 519], "kinetic_energy_percent": {"O": 72, "Si": 24}}, {"branches": 2, "range_cm-1": [533, 548], "kinetic_energy_percent": {"O": 74, "Si": 25}}, {"branches": 4, "range_cm-1": [555, 588], "kinetic_energy_percent": {"O": 70, "Si": 28}}, {"branches": 4, "range_cm-1": [710, 741], "kinetic_energy_percent": {"Si": 61, "O": 39}}, {"branches": 6, "range_cm-1": [914, 964], "kinetic_energy_percent": {"O": 77, "Si": 23}}, {"branches": 6, "range_cm-1": [983, 1046], "kinetic_energy_percent": {"O": 81, "Si": 19}}, {"branches": 6, "range_cm-1": [1062, 1172], "kinetic_energy_percent": {"O": 53, "Si": 46}}], "zero_point_energy_meV_per_atom": 83.6, "vibrational_free_energy_meV_per_atom": {"50 K": 83, "100 K": 82, "200 K": 74, "298 K": 59, "600 K": -20, "1000 K": -176}, "vibrational_entropy_J_per_K_mol_atoms": {"50 K": 1.0, "100 K": 4.3, "200 K": 11.5, "298 K": 17.7, "600 K": 31.5, "1000 K": 43.2}, "isochoric_heat_capacity_J_per_K_mol_atoms": {"50 K": 2.5, "100 K": 7.3, "200 K": 13.6, "298 K": 17.1, "600 K": 22.0, "1000 K": 23.7}, "isochoric_specific_heat_at_298_K_J_per_g_K": 0.738, "mean_on_site_force_constant_N_per_m": {"Ca": 115, "Si": 773, "O": 317}, "rms_displacement_along_one_axis_at_298_K_Å": {"Ca": 0.092, "Si": 0.072, "O": 0.1}, "rms_displacement_along_one_axis_at_0_K_Å": {"Ca": 0.05, "Si": 0.042, "O": 0.061}, "rms_displacement_by_axis_at_298_K_Å": {"Ca": {"a": 0.093, "b": 0.099, "c": 0.085}, "Si": {"a": 0.074, "b": 0.074, "c": 0.068}, "O": {"a": 0.102, "b": 0.104, "c": 0.096}}}, "measured": ["Measured on CaSiO3 (wollastonite, P-1): Debye temperature 594 K (from elastic constants).", "Measured: heat capacity 86.45 J/(mol K) (α, pseudowollastonite, 298 K).", "Measured: heat capacity 89.05 J/(mol K), or 17.81 J/(K·mol of atoms) (pseudowollastonite, 298.3 K).", "Measured: heat capacity 17.29 J/(K·mol of atoms) (α, pseudowollastonite, 298 K).", "Measured: standard entropy 87.2 J/(mol K) (298.15 K, evaluated calorimetric data).", "Measured: standard entropy 17.44 J/(K·mol of atoms) (298.15 K, evaluated calorimetric data).", "Measured: standard entropy 84.46 J/(mol K) (pseudowollastonite, 298 K)."], "structure": {"cell": {"a": 11.806, "b": 6.846, "c": 10.513, "beta": 111.26}, "sites": [["Ca", "4c", 0.25, 0.25, 0], ["Ca", "8f", 0.0869, 0.2407, 0.499], ["Si", "4e", 0, 0.8407, 0.25], ["Si", "8f", 0.1281, 0.4528, 0.2447], ["O", "4e", 0, 0.3581, 0.25], ["O", "8f", 0.0499, 0.0558, 0.8948], ["O", "8f", 0.1116, 0.3061, 0.7477], ["O", "8f", 0.1277, 0.4043, 0.096], ["O", "8f", 0.2293, 0.3989, 0.3876]], "relaxed_in": "r²SCAN", "starting_structure": "a measured one from the Crystallography Open Database"}, "ground_state": {"method": "r²SCAN", "program": "dft", "energy_above_hull_meV_per_atom": 17, "magnetic_order": "none"}, "notes_on_the_results": {"notes": ["The optical frequencies at Γ are without the shift of the longitudinal modes, which takes none above the highest.", "The zone's boundary is listed only where a wave doubles the cell. The softest mode there has 72% of its kinetic energy on O, 18% on Si and 10% on Ca. O moves furthest.", "The remaining notes are on the crystal's structure and ground state.", "The crystal lies 17 meV per atom above another structure of this formula, a measured one (COD 9005777) in space group P-1."]}, "run_times": {"this_property": ["r²SCAN single point (30 atoms, 32 k-points): 26 s on 4 vCPUs (AMD EPYC).", "r²SCAN single point, 215 runs: from 9 s (30 atoms, 32 k-points) to 44 s (60 atoms, 16 k-points) on 16 vCPUs, summing to 71 min.", "r²SCAN DFPT permittivity and Born charges with their ground state (30 atoms, 24 k-points, further k-points of its own for the field's response): 26 s on 16 vCPUs (AMD EPYC).", "phonopy, phonon spectrum and thermal properties from given force constants (30 atoms): 22 s on 4 vCPUs (Intel Xeon).", "phonopy, phonon density of states from given force constants (30 atoms): 7 s on 4 vCPUs (Intel Xeon).", "phonopy, phonon dispersion from given force constants (30 atoms): 2 s on 4 vCPUs (Intel Xeon).", "Together these used 19 vCPU-hours."]}}